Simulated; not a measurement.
{"formula": "K4YNp3S8", "space_group": "R-3m", "property": "orbital make-up of the electronic states", "method": {"name": "r²SCAN+rVV10, with Löwdin's projections of the states", "program": "our DFT code", "known_error": "In our tests on 61 crystals, our DFT code and VASP agreed within 0.05 eV on a centre and 1 point on a share nine times in ten, but another choice of orbitals often changes a share by 10 to 60% of itself, and typically moves a centre by 0.1 eV, or by 0.3 for an early metal's d and 0.7 for a metal's p."}, "notes": ["Our DFT code projects the states on free atoms' orbitals, made orthogonal by Löwdin's method, and our own script averages over energy, so counts and shares are approximate.", "A shell's centre is the mean energy of the middle 80% of its filled states, over all its element's atoms, and its marks are the means around their 10% and 90% points. Its count includes its share of the bonds, so a formally empty shell has one too.", "Energies are from the valence-band top, and states are counted down to −12 eV, or −17 for K 3p, Y 4d, Np 6d and S 3p. A shell may have gaps between its marks, so its centre is a mean and needn't be a level. Weight in a distant band can pull a mark far out, and the centre too.", "In reality the 5f states of Np are much changed by spin–orbit coupling and by correlation, which are left out, so their figures are only a rough guide.", "The shares of the highest filled and the lowest empty state are means over any states that are degenerate with them. Those within 0.3 eV can differ, since a flatter band nearby can outweigh that state.", "The rest of the states lies in shells that aren't named, such as most elements' outer s, or in no orbital, as between the atoms. Most metals' empty p shells aren't projected on, so their neighbours' counts and shares take in part of that weight.", "The d shells of Y and Np are wide enough to take in part of the neighbours' states, so their weight in the filled states can be too high.", "The remaining notes are on the crystal's structure and ground state.", "A partly filled 5f shell has several states in r²SCAN, and a calculation can end in one that is up to 0.1 eV per atom above the lowest, with another gap and another ranking of the magnetic orders.", "The ground state's moments on neptunium are the spins alone, without the orbital moments that spin–orbit coupling brings. The real moments on neptunium, and their order, may be quite different, or they may vanish.", "r²SCAN puts the filled 5f levels of neptunium too high and the empty ones too low, so the real gap may be much wider than r²SCAN's.", "The ground state's two gaps alone don't show whether spin–orbit coupling has inverted the bands.", "With spin–orbit coupling a gap in r²SCAN+rVV10 is usually too narrow, unless the bands are inverted, so it needn't be nearer the real one than the gap without.", "r²SCAN+rVV10 can choose the wrong magnetic order, or give one to a crystal that really has none."], "caution": "The crystal's structure or ground state is in some doubt; see the notes after the results.", "values": {"filled_shells": {"K 3p": {"electrons_per_atom": 6.0, "centre_eV": -14.6, "lower_mark_eV": -14.8, "upper_mark_eV": -14.3}, "Y 4d": {"electrons_per_atom": 1.7, "centre_eV": null, "lower_mark_eV": null, "upper_mark_eV": -2.4}, "Np 6d": {"electrons_per_atom": 1.9, "centre_eV": null, "lower_mark_eV": null, "upper_mark_eV": -2.7}, "Np 5f": {"electrons_per_atom": 4.2, "centre_eV": -0.7, "lower_mark_eV": -2.2, "upper_mark_eV": -0.3}, "S 3p": {"electrons_per_atom": 4.8, "centre_eV": -3.33, "lower_mark_eV": -4.4, "upper_mark_eV": -2.5}}, "shares_within_0.3_eV_of_the_valence_band_top_percent": {"Np 5f": 80, "S 3p": 15, "Np 6d": 3, "Y 4d": 1, "the rest": 1}, "shares_within_0.3_eV_of_the_conduction_band_bottom_percent": {"Np 6d": 53, "Y 4d": 14, "S 3p": 9, "Np 5f": 7, "the rest": 16}, "shares_of_the_highest_filled_state_percent": {"Np 5f": 77, "S 3p": 22, "the rest": 1}, "shares_of_the_lowest_empty_state_percent": {"Np 6d": 62, "Y 4d": 13, "S 3p": 8, "the rest": 17}, "other_spins_edge_below_the_valence_band_top_eV": 2.21, "other_spins_edge_above_the_conduction_band_bottom_eV": 0.38, "top_and_bottom_have_opposite_spins": false}, "structure": {"cell": {"a": 8.242, "c": 21.741}, "sites": [["K", "3a", 0, 0, 0], ["K", "9e", 0.5, 0, 0], ["Y", "3b", 0, 0, 0.5], ["Np", "9d", 0.5, 0, 0.5], ["S", "6c", 0, 0, 0.2358], ["S", "18h", 0.1637, 0.8363, 0.5688]], "relaxed_in": "r²SCAN+rVV10", "starting_structure": "a calculated one from the Alexandria database"}, "ground_state": {"method": "r²SCAN+rVV10", "program": "our DFT code", "energy_above_hull_meV_per_atom": 0, "magnetic_order": "ferromagnetic", "kind_of_order_is_decided_in_this_method": false}, "notes_on_the_results": {"notes": ["Part of Y 4d lies far down, among the s bands, which pull its lower mark down to −12.3 eV, and can pull its centre too, which comes out at −4.40 eV, so neither is given as a value.", "Part of Np 6d lies far down, among the s bands, which pull its lower mark down to −13.0 eV, and can pull its centre too, which comes out at −5.00 eV, so neither is given as a value.", "The highest energy at which K 3p holds most of the states is −14.43 eV, and the next band begins 0.75 eV above that.", "The remaining notes are on the crystal's structure and ground state.", "The magnetic order is undecided, since the lowest states are too close to rank with confidence.", "The gap depends on the order: in r²SCAN+rVV10 and on the same k-points, another state, with opposed spins and no net moment, has a gap that is 0.15 eV wider."]}, "run_times": {"this_property": ["Our DFT code, r²SCAN+rVV10 single point with density of states (16 atoms, 5×5×5 k-mesh, 8×8×8 k-mesh for the density of states, spin-polarised): 2.5 min on 16 vCPUs (Intel Xeon)."]}}